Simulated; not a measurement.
{"formula": "Bi3Al5S12", "space_group": "Ia-3d", "property": "refractive index and optical absorption", "method": {"name": "r²SCAN with spin–orbit coupling, by independent particles, with the shift that would give HSE06's gap without the coupling, and without excitons, local fields or phonons", "program": "dft", "known_error": "In our tests it missed 15 measured gaps of compounds of Tl, Pb or Bi by 0.4 eV on average, mostly too low, and eight refractive indices were 4% too high."}, "notes": ["Each transition is smeared by 0.1 eV, which limits how well an onset is placed.", "The remaining notes are on the crystal's structure and ground state.", "Without spin–orbit coupling, the gap in r²SCAN of a compound of Pb, Bi or Po can be far wider than the real one, as it is in PbTe and Bi₂Te₃.", "With spin–orbit coupling a gap in r²SCAN is usually too narrow, so it needn't be nearer the real one than the gap without."], "caution": "Some of these results are doubtful; see the notes after them.", "structure": {"cell": {"a": 15.046}, "sites": [["Bi", "24c", 0.125, 0, 0.25], ["Al", "16a", 0, 0, 0], ["Al", "24d", 0.375, 0, 0.25], ["S", "96h", 0.0302, 0.0551, 0.6482]], "relaxed_in": "r²SCAN", "starting_structure": "a calculated one from the Alexandria database"}, "values": {"refractive_index_at_long_wavelengths": 2.94, "electronic_permittivity": 8.63, "refractive_index_at_589_nm": 3.44, "abbe_number": null, "onset_of_direct_absorption_at_1_per_μm_eV": 2.3, "onset_above_band_gap_eV": 0.06, "onset_of_direct_absorption_at_10_per_μm_eV": 2.54, "direct_absorption_at_589_nm_per_μm": 0, "efficiency_of_an_ideal_solar_cell_0.5_μm_thick_by_direct_absorption_percent": 16.0}, "ground_state": {"method": "r²SCAN", "program": "dft", "energy_above_hull_meV_per_atom": 24, "magnetic_order": "none"}, "notes_on_the_results": {"notes": ["Every transition is moved up by 0.45 eV, which without the coupling would make the least direct gap 2.88 eV, as in HSE06. The coupling narrows r²SCAN's least direct gap by 0.60 eV, to 1.83 eV, which the shift makes 2.28 eV. It narrows r²SCAN's band gap by 0.57 eV, and the same change turns the 2.82 eV in HSE06 into 2.24 eV.", "Up to 9 eV, the mean ε₂, smoothed by 0.1 eV, has peaks of 11 at 3.1 eV and 11 at 5.2 eV.", "The index rises by 0.7798 from 656 to 486 nm, for an Abbe number of 3.1, which doesn't count, since the crystal absorbs at or near those wavelengths.", "Sunlight (AM1.5G) offers 9.9 mA/cm² above the band gap of 2.24 eV, of which a film 500 nm thick on a mirror, with no reflection at its front, absorbs 8.9. With only the radiative loss of a perfect absorber with that gap, a film's efficiency would be 16.0%.", "Without the coupling, by the same functional and shift, absorption would reach 1 per μm at 2.97 eV, which is 0.15 eV above its band gap of 2.82 eV; the index at 589 nm would be 3.08; the Abbe number would be 8.4; a film's efficiency would be 4.9%.", "The remaining notes are on the crystal's structure and ground state.", "The ground state's band edges weren't searched for again with spin–orbit coupling, so its gap with that may be too wide."]}, "run_times": {"this_property": ["HSE06 single point with band energies (80 atoms, 2×2×2 k-mesh, bands at 1 k-point): 45 s on 32 vCPUs (AMD EPYC).", "r²SCAN+SOC single point with band energies (80 atoms, 2×2×2 k-mesh, with a search for the band edges over many further k-points): 1.9 min on 16 vCPUs (Intel Xeon).", "r²SCAN+SOC single point with independent-particle optics (80 atoms, 3×3×3 k-mesh, 9×9×9 k-mesh for the optics, 1,166 bands): 39 min on 16 vCPUs (Intel Xeon).", "r²SCAN single point with independent-particle optics, 2 runs (80 atoms, 3×3×3 k-mesh, 583 bands): 1.9 min (k·p interpolation between the k-points) and 5.2 min (9×9×9 k-mesh for the optics) on 16 vCPUs (Intel Xeon).", "Together these used 13 vCPU-hours."]}}